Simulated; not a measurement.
{"film": "RuAl", "face": "RuAl(100)", "precursor": "RuCp2", "co_reactants": ["AlH3(N(CH3)3)"], "abbreviations": {"CpH": "cyclopentadiene, C5H6", "Cp": "cyclopentadienyl, C5H5"}, "about": "A calculated cycle of thermal atomic layer deposition (ALD), in growth on one face of the film itself, so it says nothing of nucleation on another material. Its values are calculated, and use a measurement only where they say so. The precursor and the process may never have been tried, and volatility wasn't calculated. * marks an adsorbed species, (g) a gas and (s) a solid. Formulas show which atoms are joined, and no multiple bonds.", "caveat": "In rev-vdW-DF2's tests of this slab with Cl, CO and an adatom, a finer k-mesh than the energies' moved an energy of adsorption by up to 0.02 eV (0.9%), a wider cell (where the site was the same) by 0.02 eV (0.9%), and more held layers by 0.02 eV (1.2%), where the percentages are of those energies' mean size.", "series": ["Thermal ALD on RuAl(100) with AlH3(N(CH3)3), in which the metal's precursor changes", "Thermal ALD on RuAl(100) from RuCp2, in which the co-reactant changes", "Thermal ALD from RuCp2 and AlH3(N(CH3)3), in which the film or its face changes"], "conditions": "RuCp2 at 10 Pa for 2 s, then AlH3(N(CH3)3) at 100 Pa for 10 s, each followed by 5 s in vacuum.", "method": {"slab": "The slab was cut from the crystal at rev-vdW-DF2's lattice (a = 2.993 Å), and is 8.8 Å thick, with its lowest 57% of atoms held and Al outermost. In rev-vdW-DF2 it had the lowest surface energy of 8 endings of 5 low-index faces that aren't polar, each in its smallest cell, at chemical potentials midway between those of the film's equilibria with its two neighbouring solids.", "dft": "Plane-wave PAW DFT in our DFT code. Each adsorbed fragment and each step was calculated alone on a slab about 11 to 14 Å wide. Learned potentials proposed poses and paths, and rev-vdW-DF2 gave the structures and the adsorbates' harmonic vibrations. r²SCAN+rVV10, optB88-vdW and RPBE are single points on those. optB88-vdW is close kin to rev-vdW-DF2, so their agreement shows little. RPBE has no dispersion, and can leave a molecule unbound on those structures, which acts as a false barrier to its landing, so its kinetics means little for bulky precursors.", "network": "The steps were listed by rule: the loss of each ligand, the scissions of small fragments, chosen transfers of H and of ligands, and the ways to volatile products. A step outside that list may be faster. A metal complex or silane that any of our cycles doses is taken only in the pose in which it lands, even where a step makes it on the face. Some have a form that is lower by 0.2 to about 2 eV, so such a step can be far too slow. A larger ligand breaks down only by the one or two routes that a rough search with the learned potential PET-MAD found easiest, and takes H in one order. That choice matters: for one Ru precursor, adding other cycles' carbon fragments cut the growth 7 to 600 times, and the precursor's own deposition thousands of times. The co-reactant by itself runs on all this cycle's steps, which depend on the precursor's ligands, so its own deposit, and whether growth counts as self-limited, can differ greatly between cycles on one face.", "rates": "Harmonic transition-state theory, on the adsorbates' own modes less a saddle's lowest, with those under 50 cm⁻¹ raised to that, and ideal gases with their full entropy. There's no tunnelling, and equivalent paths count once. Diffusion and a molecule's landing in its adsorbed state are assumed to have no barrier. An atom joins or leaves a solid, with no barrier, as a bare adatom. On a flat face a lone one usually lies well above the solid, so the last ligand may leave more easily at a real step or island. A metal atom can also do so with one of the face's O, as at a kink, and in a further run with one halogen. Either can give etching, which may or may not be real. Where DFT's layers of a compound film's own elements, or of Al or Zn, gather into islands, atoms also pass straight between those and the solids, which can speed etching as well as growth, though a step's values are a lone adatom's. Other atoms first have to leave theirs.", "simulation": "Our own mean-field rate equations, with 15 sites a nm² and nothing fitted to measurements, ran from the clean face for up to 100 cycles. Residues can go on building up for thousands, so even a growth that isn't marked as still changing may later fall, or stop. By-products never return, one with a metal, Si or B but no C or H leaves no faster than its vapour pressure in that functional allows (where it isn't also a reactant, and the calculated solids and 100 Pa of O2 can make it up; RPBE's is often many powers of ten above the others', and can give false etching), and the face keeps its structure. In a cycle, residues stay on top and block the face, and a solid that their chemical potentials favour is only noted. The precursor was also run by itself, on the steps that all its cycles on this face share, and once more with its metal's carbides, nitrides, oxides and phosphides free to grow and one atomic layer of the film within reach. Any carbon of its own can also become graphite, with no barrier, in a third such run, and in no other. In those three its own O, and its N except on a nitride, are crowded as its other fragments are. No other solid has a surface of its own, so the model can miss the growth of an oxide that ends a real window. The cycles ended sooner only where they repeated exactly, or were very slow to integrate. Any others are marked as still changing if their deposit varied by over 5% plus 0.005 atoms a nm² in the last 30, unless they swing. A swing's mean can depend on the time steps. The metal and each calculated compound of the film's two elements can grow, with no barrier to nucleation or to mixing, though a bare metal atom reaches a compound only through its pure solid, and one atomic layer of the earlier film can react in each cycle, or in the whole of a reactant's run by itself. Many windows rest on that depth. Bare foreign adatoms that are under 1e-20 a site name no solid, unless the face also holds islands of them, or bare carbon chains.", "crowding": "A fragment's binding weakens as in DFT's layers of it, or of one with the same two or more atoms other than H, and steeply beyond the densest, which a small cell can make too sharp for a large ligand. Any other, and NH3, is raised by the layer's spreading pressure times its van der Waals footprint, and if it's volatile by at most its binding. Any attraction in DFT's layers is left out, unless single atoms gather into islands. A gas with a calculated vapour pressure counts as volatile above 1e-4 Pa, a sharp switch that can itself start or stop the growth. Only this cycle's own layers lend their curves, so another cycle on this face may crowd the same fragment differently. A molecule that may lie on top of the layer takes almost no room, so one that evaporates slowly can pile up past a layer. A metal complex's saddle is raised as its reactants are, and any other by the mean of its two sides. There are no hydrogen bonds between unlike species, so NH3 and H2O are hindered too much. In 5678 of our rev-vdW-DF2 calculations of a fragment or a saddle in a layer of another, made after this rule was chosen, the mean rise was 0.52 eV, and 0.80 eV by this rule, whose mean error was 0.50 eV (77% of the rises' mean size). 40% of those layers were of O, CO, Cl or F, and 75% on pure metals. A full layer can jam, since a step's products need their whole size in it, which can give a false lack of growth. Growth can be very sensitive to those sizes: making one residue 7% smaller cut one cycle's a hundredfold, and giving fragments that differ only in H their own sizes, in place of one, moved some onsets by over 200 K, in several functionals alike. The model also assumes that H crowds only H, that bare metal atoms crowd only each other, that a co-reactant's own O, N, halogen, Si, B, Al or Zn species crowd only each other (but for O beside a halide or oxide precursor), and that all the rest crowd each other. In DFT's layers those groups do crowd each other. The assumption stands in for a real layer's defects and for reactions on top of it, so the groups' amounts can add up to more than a real face holds. One further run has a single group. Where a layer was calculated in two cells, and its lone fragment binds more strongly in the wider one than in the narrower, that gain is left out, as is any smaller repulsion. Once off its Al, the alane's amine is crowded with the precursor's residues, on its own layer's curve, but is raised by at most its binding."}, "checks_against_measurements": ["This model missed our pass mark against published processes (70% of each outcome right, and temperatures within 50 K, better than guessing their median and 75% in order). So did an earlier version, whose cases guided its changes. It ran at its own doses, on flat faces, and is fitted to no case, but wasn't built blind to any. Growth counted, self-limited or not, at any temperature that the paper tried, unless one foreign solid stayed favoured. The figures are rev-vdW-DF2's. Its new cases are too few for a pass. Of 6 processes that grew the metal, it grew it in 3, but all of those are just old cases with one more dose. In 6 that grew an oxide or a nitride, it grew no metal, but nothing else either. For 7 precursors, its temperatures of decomposition were a mean 219 K from the published ones (42% of the absolute temperature; +162 K with its sign), or 120 K (23%; +40 K) if their carbon can become graphite, against 85 K for guessing their median. Many of the published ones are only upper bounds, and one is disputed. On the old cases, which are no test of the changes, it grew the metal in 19 of the 24 that did (RPBE in 4, and rev-vdW-DF2 in 2 if every adsorbate crowds every other), and wrongly in 3 of the 11 that didn't. It was off by 78 K (16%; +58 K) in 18 lowest reported temperatures of growth, against 47 K for guessing, and by 267 K (50%; +255 K) in 8 of decomposition, or 126 K (24%; +37 K) with graphite, against 86 K. Temperatures outside 50 to 650 °C count as those ends, and without graphite 9 of the 15 precursors didn't decompose below 650 °C. Most of the processes that grew the metal burn the ligands of Ru, Rh or Ir, and none confirms the model's growth from a chloride, or of a silicide or an aluminide.", "Against the tabulated enthalpies of 26 whole reactions of 12 precursors (halides, carbonyls and RuO₄), for each molecule of precursor, the mean absolute error was 1.57 eV (47% of the mean size) in rev-vdW-DF2, 1.59 (47%) in r²SCAN+rVV10, 1.94 (57%) in optB88-vdW and 1.76 (52%) in RPBE. Every one was too far uphill in every method, so the methods' spread doesn't show this error. VASP repeated three of them in all but RPBE, and was a further 0.05 to 0.36 eV uphill (2% to 13% of the error). In rev-vdW-DF2, 93 differences between them of over 0.3 eV (5.1 on average) were 15% off, and 95% had the right sign. So rev-vdW-DF2 missed our pass mark (0.5 eV and 15%). For 3 that burn two precursors' ligands, the mean absolute error was 5.53 eV (8.9% of the mean size) in rev-vdW-DF2, 4.46 (7.1%) in r²SCAN+rVV10, 5.67 (9.1%) in optB88-vdW and 4.88 (7.8%) in RPBE. So rev-vdW-DF2 missed our pass mark (the same).", "Against 15 barriers of small molecules on Ru, Rh, Ir and NiAl, derived from measurements (three are those of functionals that match molecular beams, one of them RPBE), the mean absolute error was 0.41 eV (46% of the mean size) in rev-vdW-DF2, 0.50 (55%) in r²SCAN+rVV10, 0.35 (39%) in optB88-vdW and 0.16 (18%) in RPBE. On average rev-vdW-DF2 put the 7 from the gas 0.56 eV (77%) too low, the 5 splittings on the surface 0.29 eV (31%) too low and the 3 recombinations 0.28 eV (22%) too high. In rev-vdW-DF2, 29 differences between them of over 0.2 eV (0.87 on average) were 58% off, and 86% had the right sign. So rev-vdW-DF2 missed our pass mark (0.2 eV and 25%, with differences under 50% off and 85% right in sign). RPBE met it. Trends between faces are barely tested. No measured case had a halogen, a precursor or a large ligand, or was on Mo or a silicide.", "Against 9 binding energies of H, O and small molecules on Ru, Rh and Ir, derived from measurements, the mean absolute error was 0.33 eV (29% of the mean size) in rev-vdW-DF2, 0.49 (43%) in r²SCAN+rVV10, 0.33 (29%) in optB88-vdW and 0.29 (25%) in RPBE. In rev-vdW-DF2, all of them were too strong. RPBE's error is mostly that of NH₃ and two alkanes, which it binds too weakly or not at all. In rev-vdW-DF2, 7 differences between them of over 0.2 eV (0.61 on average) were 25% off, and 100% had the right sign. So rev-vdW-DF2 missed our pass mark (0.2 eV and 25%, with differences under 50% off and 85% right in sign). Trends between faces are barely tested. No measured case had a halogen, a precursor or a large ligand, or was on Mo or a compound."], "this_network": {"fragments": 74, "steps": {"with a saddle": 105, "with no saddle on their lowest proposed path": 2, "with an estimated top": 2}, "layers": 16}, "how_steps_are_given": "Each functional's list is the reaction energy and the barrier (electronic, in eV), and log10 of the rate constant per second at 200, 300 and 400 °C. All are for the bare face, and count from reactants that lie apart, so crowding changes them. A rate is the constant times each reactant's coverage, and a landing's is for one site at its dose's pressure. The bonds and the prefactor are rev-vdW-DF2's, and the prefactor goes with the electronic barrier at 300 °C. The lists of fastest steps rank only scissions, chosen transfers and desorption, and not additions or most other reverse steps, which may be faster.", "cycle": {"simulation": "rev-vdW-DF2's at 400 °C", "outcome": "the cycles deposit an excess of the co-reactant's metal; the co-reactant by itself, from the clean face, goes on depositing its own metal", "route": "A closed route for one unit of film, which doesn't run at any useful rate. It's pieced together from the commonest steps in any of that simulation's cycles, with a preference for taking up a co-reactant and for ordinary by-products.", "net": {"reaction": "RuCp2(g) + AlH3(N(CH3)3)(g) → RuAl(s) + 2 CpH(g) + N(CH3)3(g) + 1/2 H2(g)", "electronic energy, and free energy at 200, 300 and 400 °C with each gas at 1 bar, in eV": {"rev-vdW-DF2": [-1.18, -2.25, -2.49, -2.72], "r²SCAN+rVV10": [-1.18, -2.25, -2.48, -2.71], "optB88-vdW": [-1.08, -2.15, -2.38, -2.62], "RPBE": [-1.44, -2.51, -2.75, -2.98]}, "agreement": "The functionals agree on the sign at 300 °C, where they differ by up to 0.37 eV, or 15% of its mean size.", "by_other_methods": {"about": "Enthalpy at 298 K, partly from measurement. The gases and the solid's free atoms are in each method, in Gaussians, with rev-vdW-DF2's vibrations. The atoms condense by their elements' measured enthalpies of sublimation (CRC Handbook, 2000), and a compound forms from its elements in rev-vdW-DF2. It has no spin–orbit coupling, whose lowering of a heavy atom would put deposition further downhill. No rate or simulation uses it. Against the tabulated enthalpies of 12 reductions of gaseous halides and oxides by H₂, the mean absolute error was 0.46 eV (20% of the mean size) in ωB97M-V, 0.55 (23%) in ωB97M(2) and 0.35 (15%) in CCSD(T). So ωB97M-V missed our pass mark (0.5 eV and 15%). On the 26 reactions by which the slabs' methods were checked, the mean absolute error was 0.72 eV (21% of the mean size) in ωB97M-V, 0.85 (25%) in ωB97M(2) and 0.32 (9.4%) in CCSD(T). On the 3 that burn ligands, the mean absolute error was 1.68 eV (2.7% of the mean size) in ωB97M-V, 1.68 (2.7%) in ωB97M(2) and 0.32 (2.1%) in CCSD(T) (on the 1 that gave a value). No scored case had Rh or Ir.", "enthalpy_at_25_°C_eV": {"CCSD(T)": -0.65, "ωB97M-V": -0.96, "ωB97M(2)": -0.21}}}, "doses": [{"dose": "RuCp2", "sum": "1/5 RuAl6(s) + RuCp2(g) → 6/5 RuAl(s) + CpH(g) + cyclo[CCCHCHCH]* + 1/2 H2(g)", "steps": [{"step": "RuCp2(g) → RuCp2*", "rev-vdW-DF2": [-0.54, 0.0, 3.7, 3.7, 3.6], "r²SCAN+rVV10": [-0.59, 0.0, 3.7, 3.7, 3.6], "optB88-vdW": [-0.62, 0.0, 3.7, 3.7, 3.6], "RPBE": [0.17, 0.17, -1.6, -1.0, -0.6]}, {"step": "RuCp2* → Ru(cyclo[CCHCHCHCH])(Cp)* + H*", "rev-vdW-DF2": [-1.51, 0.97, 3.4, 4.9, 6.0], "r²SCAN+rVV10": [-1.16, 1.03, 2.7, 4.4, 5.6], "optB88-vdW": [-1.61, 0.99, 3.2, 4.8, 5.9], "RPBE": [-0.8, 1.3, -0.1, 2.0, 3.6], "bonds_at_the_saddle": "C–H 1.74 Å", "log10_prefactor": 13.4}, {"step": "Ru(cyclo[CCHCHCHCH])(Cp)* → Ru(Cp)* + cyclo[CCHCHCHCH]*", "rev-vdW-DF2": [0.02, 0.68, 6.0, 7.3, 8.1], "r²SCAN+rVV10": [0.15, 0.73, 5.5, 6.8, 7.7], "optB88-vdW": [-0.06, 0.63, 6.6, 7.7, 8.5], "RPBE": [-0.24, 0.59, 7.0, 8.1, 8.8], "bonds_at_the_saddle": "Ru–C 3.15 Å", "log10_prefactor": 13.2}, {"step": "Ru(Cp)* → Ru* + (Cp)*", "note": "Its lowest proposed path only rose, with no saddle, so the barrier is a lower bound for that path.", "rev-vdW-DF2": [-2.0, 0.8, 2.7], "r²SCAN+rVV10": [1.77, 1.77, -5.0, -1.7, 0.6], "optB88-vdW": [1.34, 1.34, -0.5, 1.8, 3.5], "RPBE": [1.42, 1.42, -1.9, 0.7, 2.5], "log10_prefactor": 13.9}, {"step": "cyclo[CCHCHCHCH]* → cyclo[CCCHCHCH]* + H*", "rev-vdW-DF2": [-0.01, 1.63, -3.2, -0.4, 1.6], "r²SCAN+rVV10": [0.02, 1.61, -2.9, -0.2, 1.7], "optB88-vdW": [-0.06, 1.69, -3.8, -0.9, 1.1], "RPBE": [0.09, 1.88, -5.8, -2.6, -0.3], "bonds_at_the_saddle": "C–H 1.83 Å", "log10_prefactor": 13.9}, {"step": "(Cp)* + H* → CpH*", "rev-vdW-DF2": [-0.05, 0.77, 3.9, 5.2, 6.2], "r²SCAN+rVV10": [-0.12, 0.79, 3.7, 5.1, 6.1], "optB88-vdW": [-0.01, 0.77, 3.8, 5.2, 6.2], "RPBE": [0.07, 0.85, 3.0, 4.5, 5.6], "bonds_at_the_saddle": "C–H 1.69 Å", "log10_prefactor": 12.0}, {"step": "CpH* → CpH(g)", "rev-vdW-DF2": [1.52, 1.52, 2.3, 5.0, 6.9], "r²SCAN+rVV10": [1.43, 1.43, 3.2, 5.8, 7.5], "optB88-vdW": [1.57, 1.57, 1.6, 4.5, 6.5], "RPBE": [0.61, 0.61, 11.9, 13.0, 13.1], "log10_prefactor": 18.3}, {"step": "1/5 RuAl6(s) → 1/5 RuAl(s) + Al*", "reaction_energy_eV": {"rev-vdW-DF2": 0.96, "r²SCAN+rVV10": 1.25, "optB88-vdW": 0.89, "RPBE": 0.92}}, {"step": "2 H* → H2*", "times": "1/2", "rev-vdW-DF2": [0.34, 1.19, 0.7, 2.8, 4.3], "r²SCAN+rVV10": [0.15, 1.0, 2.8, 4.5, 5.8], "optB88-vdW": [0.44, 1.35, -1.0, 1.4, 3.2], "RPBE": [0.33, 1.31, -0.6, 1.8, 3.5], "bonds_at_the_saddle": "H–H 1.11 Å", "log10_prefactor": 13.3}, {"step": "H2* → H2(g)", "times": "1/2", "rev-vdW-DF2": [0.05, 0.05, 11.7, 11.7, 11.6], "r²SCAN+rVV10": [0.04, 0.04, 11.8, 11.7, 11.6], "optB88-vdW": [0.06, 0.06, 11.6, 11.6, 11.5], "RPBE": [-0.01, 0.0, 12.3, 12.1, 12.0], "log10_prefactor": 12.1}, {"step": "Ru* → Ru(s)", "reaction_energy_eV": {"rev-vdW-DF2": -1.54, "r²SCAN+rVV10": -1.83, "optB88-vdW": -1.37, "RPBE": -1.11}}, {"step": "Ru(s) + Al* → RuAl(s)", "reaction_energy_eV": {"rev-vdW-DF2": -2.03, "r²SCAN+rVV10": -2.45, "optB88-vdW": -1.98, "RPBE": -2.0}}]}, {"dose": "AlH3(N(CH3)3)", "sum": "1/5 RuAl(s) + AlH3(N(CH3)3)(g) + cyclo[CCCHCHCH]* → 1/5 RuAl6(s) + CpH(g) + N(CH3)3(g)", "steps": [{"step": "AlH3(N(CH3)3)(g) → AlH3(N(CH3)3)*", "rev-vdW-DF2": [-2.11, 0.0, 4.9, 4.9, 4.9], "r²SCAN+rVV10": [-2.33, 0.0, 4.9, 4.9, 4.9], "optB88-vdW": [-2.07, 0.0, 4.9, 4.9, 4.9], "RPBE": [-1.28, 0.0, 4.9, 4.9, 4.9]}, {"step": "AlH3(N(CH3)3)* → AlH3* + N(CH3)3*", "rev-vdW-DF2": [0.11, 0.75, 6.8, 8.1, 9.0], "r²SCAN+rVV10": [0.17, 0.89, 5.4, 6.9, 8.0], "optB88-vdW": [0.09, 0.74, 6.9, 8.2, 9.0], "RPBE": [0.17, 0.61, 8.3, 9.3, 10.0], "bonds_at_the_saddle": "Al–N 4.18 Å", "log10_prefactor": 14.7}, {"step": "N(CH3)3* → N(CH3)3(g)", "rev-vdW-DF2": [0.99, 0.99, 7.2, 8.8, 9.9], "r²SCAN+rVV10": [1.07, 1.07, 6.4, 8.1, 9.3], "optB88-vdW": [1.05, 1.05, 6.6, 8.3, 9.5], "RPBE": [0.17, 0.17, 13.0, 13.1, 13.1], "log10_prefactor": 17.5}, {"step": "AlH3* → AlH2* + H*", "rev-vdW-DF2": [0.36, 0.83, 4.9, 6.3, 7.3], "r²SCAN+rVV10": [0.65, 1.09, 2.2, 4.1, 5.5], "optB88-vdW": [0.33, 0.84, 4.8, 6.3, 7.3], "RPBE": [0.28, 0.8, 5.2, 6.6, 7.6], "bonds_at_the_saddle": "Al–H 3.27 Å", "log10_prefactor": 13.6}, {"step": "AlH2* → AlH* + H*", "rev-vdW-DF2": [0.51, 0.82, 4.4, 5.9, 7.0], "r²SCAN+rVV10": [0.71, 1.06, 1.9, 3.8, 5.2], "optB88-vdW": [0.47, 0.75, 5.2, 6.6, 7.5], "RPBE": [0.43, 0.86, 4.0, 5.6, 6.7], "bonds_at_the_saddle": "Al–H 3.61 Å", "log10_prefactor": 13.1}, {"step": "AlH* → Al* + H*", "rev-vdW-DF2": [0.35, 0.68, 5.4, 6.7, 7.6], "r²SCAN+rVV10": [0.51, 0.93, 2.8, 4.5, 5.8], "optB88-vdW": [0.31, 0.61, 6.2, 7.3, 8.1], "RPBE": [0.26, 0.7, 5.2, 6.6, 7.5], "bonds_at_the_saddle": "Al–H 3.46 Å", "log10_prefactor": 12.7}, {"step": "cyclo[CCCHCHCH]* + H* → cyclo[CCHCHCHCH]*", "rev-vdW-DF2": [0.01, 1.64, -3.9, -0.9, 1.2], "r²SCAN+rVV10": [-0.02, 1.59, -3.4, -0.5, 1.6], "optB88-vdW": [0.06, 1.75, -5.1, -1.9, 0.4], "RPBE": [-0.09, 1.79, -5.5, -2.2, 0.1], "bonds_at_the_saddle": "C–H 1.83 Å", "log10_prefactor": 13.5}, {"step": "cyclo[CCHCHCHCH]* + H* → (Cp)*", "rev-vdW-DF2": [-0.4, 1.23, -0.2, 2.1, 3.7], "r²SCAN+rVV10": [-0.59, 1.09, 1.4, 3.4, 4.8], "optB88-vdW": [-0.32, 1.34, -1.3, 1.2, 2.9], "RPBE": [-0.44, 1.18, 0.4, 2.6, 4.1], "bonds_at_the_saddle": "C–H 1.29 Å", "log10_prefactor": 13.0}, {"step": "(Cp)* + H* → CpH*", "values": "as above"}, {"step": "CpH* → CpH(g)", "values": "as above"}, {"step": "1/5 RuAl(s) + Al* → 1/5 RuAl6(s)", "reaction_energy_eV": {"rev-vdW-DF2": -0.96, "r²SCAN+rVV10": -1.25, "optB88-vdW": -0.89, "RPBE": -0.92}}]}]}, "competing_reactions": {"fastest_steps_of_each_reactant_and_ligand": {"RuCp2*": [{"step": "RuCp2* → RuCp2(g)", "rev-vdW-DF2": [0.54, 0.54, 10.8, 11.6, 12.1], "r²SCAN+rVV10": [0.59, 0.59, 10.2, 11.1, 11.7], "optB88-vdW": [0.62, 0.62, 9.9, 10.8, 11.5], "RPBE": [-0.17, 0.0, 13.0, 13.1, 13.1], "log10_prefactor": 16.3}, {"step": "RuCp2* → Ru(cyclo[CCHCHCHCH])(Cp)* + H*", "values": "as above"}, {"step": "RuCp2* → Ru(Cp)* + (Cp)*", "rev-vdW-DF2": [-1.9, 1.72, -4.8, -1.9, 0.1], "r²SCAN+rVV10": [-1.6, 1.97, -7.5, -4.1, -1.8], "optB88-vdW": [-1.99, 1.66, -4.1, -1.4, 0.6], "RPBE": [2.08, -8.6, -5.1, -2.5], "bonds_at_the_saddle": "Ru–C 2.24 Å", "log10_prefactor": 13.2}], "AlH3(N(CH3)3)*": [{"step": "AlH3(N(CH3)3)* → AlH3* + N(CH3)3*", "values": "as above"}, {"step": "AlH3(N(CH3)3)* → AlH2(N(CH3)3)* + H*", "rev-vdW-DF2": [0.66, 0.88, 4.6, 6.1, 7.2], "r²SCAN+rVV10": [0.79, 1.01, 3.2, 5.0, 6.2], "optB88-vdW": [0.63, 0.86, 4.7, 6.3, 7.3], "RPBE": [0.59, 0.84, 5.0, 6.5, 7.5], "bonds_at_the_saddle": "Al–H 3.76 Å", "log10_prefactor": 13.9}, {"step": "AlH3(N(CH3)3)* → AlH3(N(CH3)3)(g)", "rev-vdW-DF2": [2.11, 2.11, -3.4, 0.4, 3.0], "r²SCAN+rVV10": [2.33, 2.33, -5.8, -1.6, 1.3], "optB88-vdW": [2.07, 2.07, -3.0, 0.7, 3.2], "RPBE": [1.28, 1.28, 5.4, 7.7, 9.2], "log10_prefactor": 18.9}], "(Cp)*": [{"step": "(Cp)* → cyclo[CCHCHCHCH]* + H*", "rev-vdW-DF2": [0.4, 1.64, -3.7, -0.9, 1.0], "r²SCAN+rVV10": [0.59, 1.67, -4.1, -1.3, 0.7], "optB88-vdW": [0.32, 1.67, -4.0, -1.2, 0.8], "RPBE": [0.44, 1.62, -3.6, -0.8, 1.1], "bonds_at_the_saddle": "C–H 1.29 Å", "log10_prefactor": 13.4}], "N(CH3)3*": [{"step": "N(CH3)3* → N(CH3)3(g)", "values": "as above"}, {"step": "N(CH3)3* → CH3N(CH2)CH3* + H*", "rev-vdW-DF2": [-0.06, 1.38, -0.6, 1.7, 3.3], "r²SCAN+rVV10": [0.17, 1.44, -1.1, 1.3, 3.0], "optB88-vdW": [-0.16, 1.45, -1.3, 1.1, 2.8], "RPBE": [-0.04, 1.52, -2.0, 0.5, 2.3], "bonds_at_the_saddle": "C–H 1.48 Å", "log10_prefactor": 13.9}]}, "the_precursor_alone": {"about": "One dose and purge of the precursor on the clean face at 400 °C, in rev-vdW-DF2's simulation.", "gases_given_off_less_taken_up_per_nm2": {"RuCp2(g)": -0.1, "H2(g)": 0.097, "CpH(g)": 0.073}, "left_on_each_nm2": {"cyclo[CCCHCHCH]*": 0.13}, "one_of_its_routes": "RuCp2(g) → Ru(s) + CpH(g) + cyclo[CCCHCHCH]* + 1/2 H2(g)", "steps": [{"step": "RuCp2(g) → RuCp2*", "values": "as above"}, {"step": "RuCp2* → Ru(cyclo[CCHCHCHCH])(Cp)* + H*", "values": "as above"}, {"step": "Ru(cyclo[CCHCHCHCH])(Cp)* → Ru(Cp)* + cyclo[CCHCHCHCH]*", "values": "as above"}, {"step": "Ru(Cp)* → Ru* + (Cp)*", "values": "as above"}, {"step": "cyclo[CCHCHCHCH]* → cyclo[CCCHCHCH]* + H*", "values": "as above"}, {"step": "(Cp)* + H* → CpH*", "values": "as above"}, {"step": "CpH* → CpH(g)", "values": "as above"}, {"step": "2 H* → H2*", "times": "1/2", "values": "as above"}, {"step": "H2* → H2(g)", "times": "1/2", "values": "as above"}, {"step": "Ru* → Ru(s)", "values": "as above"}]}, "by_thermodynamics": {"about": "Each reactant's most favourable overall reaction by itself or with the film, whatever its rate, among the calculated solids and this network's gases, by rev-vdW-DF2's free energy at 300 °C.", "RuCp2": {"reaction": "RuCp2(g) → Ru(s) + 15/2 C(s) + 5/2 CH4(g)", "electronic energy, and free energy at 200, 300 and 400 °C with each gas at 1 bar, in eV": {"rev-vdW-DF2": [-4.56, -5.42, -5.58, -5.74], "r²SCAN+rVV10": [-4.64, -5.5, -5.66, -5.82], "optB88-vdW": [-4.73, -5.59, -5.76, -5.91], "RPBE": [-3.37, -4.23, -4.39, -4.54]}, "agreement": "The functionals agree on the sign at 300 °C, where they differ by up to 1.37 eV, or 26% of its mean size."}, "AlH3(N(CH3)3)": {"reaction": "AlH3(N(CH3)3)(g) → AlN(s) + 3 CH4(g)", "electronic energy, and free energy at 200, 300 and 400 °C with each gas at 1 bar, in eV": {"rev-vdW-DF2": [-4.87, -5.97, -6.21, -6.44], "r²SCAN+rVV10": [-5.29, -6.39, -6.63, -6.86], "optB88-vdW": [-4.94, -6.04, -6.27, -6.5], "RPBE": [-4.98, -6.09, -6.32, -6.55]}, "agreement": "The functionals agree on the sign at 300 °C, where they differ by up to 0.42 eV, or 7% of its mean size."}}, "decomposition_in_the_gas": {"method": "Single points in Gaussian bases in our DFT code, on PBE0-D3(BJ) structures, for the single steps that a search with the learned potential OrbMol-v2 found likeliest. Saddles have transition-state theory's rates, and bonds that break without one a ceiling, from rejoining at every collision. The rates are for 10 Pa of the vapour in 100 Pa of N2, and are forward ones alone, so less is lost where the products rejoin. Surfaces, chains and routes of several steps aren't counted, and can be far faster. Against 5 measured rates of silanes' and aluminium alkyls' eliminations at high pressure, the rates were off by a mean factor of 18.1 in ωB97M-V, 19.8 in PBE0-D3(BJ) and 86.0 in r²SCAN-D4. As free-energy barriers, in ωB97M-V, 8 differences between them of over 0.2 eV (0.68 on average) were 29% off, and 100% had the right sign. So ωB97M-V missed our pass mark (tenfold, with differences under 50% off and 85% right in sign). No transition metal's rate was checked, nor the slowing at low pressure. These rates aren't in the simulation.", "RuCp2": {"fastest_at_400_°C": "RuCp2 → Ru(cyclo[CCHCHCHCH])Cp + H", "log10 of a ceiling on the calculated channels' forward rate per second at 200, 300 and 400 °C": {"ωB97M-V": [-35.8, -26.4, -19.7], "PBE0-D3(BJ)": [-33.4, -24.4, -18.0], "r²SCAN-D4": [-32.1, -23.3, -17.1], "ωB97M(2)": [-35.1, -25.8, -19.2], "CCSD(T)": [-34.8, -25.5, -19.0]}}, "AlH3(N(CH3)3)": {"fastest_at_400_°C": "AlH3(N(CH3)3) → AlH3 + N(CH3)3", "log10 of a ceiling on the calculated channels' forward rate per second at 200, 300 and 400 °C": {"ωB97M-V": [2.3, 4.2, 5.3], "PBE0-D3(BJ)": [2.3, 4.2, 5.3], "r²SCAN-D4": [2.0, 4.1, 5.2], "ωB97M(2)": [2.2, 4.2, 5.3], "CCSD(T)": [2.1, 4.1, 5.3]}}}}, "simulated_growth": {"about": "Simulated every 25 °C. Growth is the metal's atoms a nm² in the last cycle, and counts from 0.15. It's unlimited, as in chemical vapour deposition, if it's over 30 or if a dose of the precursor by itself still deposits over a quarter as much after 200 to 1,900 s of it, on the shared steps, which lack any traps or routes that this cycle's add. That deposit may then still be changing, by tenfold or more. What one reactant deposits otherwise is named at about that share, and etching is a net loss of the metal. Such rates assume an endless supply of gas. Self-limited growth needn't be saturated, since the cycle may clear the residues that stop a reactant by itself. A window is where growth is self-limited, the metal's share of the deposit is within 9 at.% of the film's, the precursor doesn't go on depositing with its residues, and no foreign solid is named. One is named only if it's favoured at the end of every dose (in unlimited growth, of the precursor's), among the elements and the incomplete set of compounds, nearly all binary, that were calculated. The face also has to hold over one atom a nm² of each of its foreign elements, even if only in whole ligands, so a solid may be favoured within a window too. Of several, the one that gains most for each of its atoms is named, though another may be more stable. All four functionals put every checked deposition from a halide, a carbonyl or RuO4 too far uphill, by about half of its enthalpy's mean size, so a lack of growth, or etching, may be false even where they agree.", "doubt": "The precursor's carbon has no sink in the model's main runs, so any that stays shuts the face, and limits the growth by assumption. A lack of deposition by the precursor alone, or a window's upper end, is therefore no sign that it's stable. In the other limit, if its carbon can also become graphite with no barrier, which may be too easy, the precursor alone first goes on depositing at 525 °C in rev-vdW-DF2. Only bare C atoms and chains become graphite, so any other fragments can jam the face, and delay that by over 100 K.", "rev-vdW-DF2": {"outcomes": {"50 to 100 °C": "no growth of RuAl", "125 °C": "no growth of RuAl, with solid C favoured", "150 °C": "no growth of RuAl, with solid Al4C3 favoured; the co-reactant by itself, from the clean face, goes on depositing its own metal", "175 to 425 °C": "the cycles deposit an excess of the co-reactant's metal; the co-reactant by itself, from the clean face, goes on depositing its own metal", "450 to 650 °C": "the cycles deposit an excess of the co-reactant's metal, off the film's composition; the co-reactant by itself, from the clean face, goes on depositing its own metal"}, "°C": [100, 150, 200, 250, 300, 350, 400], "Ru in a cycle": [0, 0, 0.006, 0.014, 0.03, 0.059, 0.1], "Al in a cycle": [0.0067, 0.45, 14, 230, 2600, 21000, 120000], "Ru from the precursor alone, with no sink for its carbon": [0, 0, 0.011, 0.01, 0.012, 0, 0], "Ru from the precursor alone, if its residues can form solids, and its carbon graphite, with no barrier": [0, 0, 0.011, 0.01, 0.012, 0, 0], "atoms from AlH3(N(CH3)3) alone, in one dose after a long exposure of the clean face": [0.0068, 0.37, 12, 230, 2600, 21000, 120000], "still_changing_in_the_last_cycle": "125 °C", "C left in broken ligands by its first dose": [0, 0.011, 0.031, 0.075, 0.17, 0.35, 0.67], "at_150_°C_where_the_cycles_give_no_growth": {"left_on_each_nm2": {"Al*": 7.1, "H*": 5.6, "AlH3*": 5.4, "Ru(Cp)*": 0.18}, "most_limiting_step": "Ru(Cp)* → Ru* + (Cp)*, in the dose and purge of AlH3(N(CH3)3). Made ten times faster both ways, it raises the growth a few cycles later from 0.00041 to 0.0035, the most of 3 tried that pile up no residue. Over the last 20 of 200 more cycles the mean growth is 0.002 with that haste, and 0.00085 without. It makes a bare adatom, which real growth may not need."}}, "r²SCAN+rVV10": {"outcomes": {"50 to 125 °C": "no growth of RuAl", "150 to 200 °C": "no growth of RuAl, with solid C favoured", "225 °C": "no growth of RuAl, with solid Al4C3 favoured; the co-reactant by itself, from the clean face, goes on depositing its own metal", "250 to 350 °C": "the cycles deposit an excess of the co-reactant's metal, with solid Al4C3 favoured; the co-reactant by itself, from the clean face, goes on depositing its own metal", "375 to 450 °C": "the cycles deposit an excess of the co-reactant's metal; the co-reactant by itself, from the clean face, goes on depositing its own metal", "475 to 650 °C": "the cycles deposit an excess of the co-reactant's metal, off the film's composition; the co-reactant by itself, from the clean face, goes on depositing its own metal"}, "°C": [100, 150, 200, 250, 300, 350, 400], "Ru in a cycle": [0, 0, 0, 0.0059, 0.022, 0.042, 0.086], "Al in a cycle": [0, 0, 0.036, 1.2, 20, 180, 1600], "Ru from the precursor alone, with no sink for its carbon": [0, 0, 0, 0, 0.022, 0.014, 0], "Ru from the precursor alone, if its residues can form solids, and its carbon graphite, with no barrier": [0, 0, 0, 0, 0.022, 0.014, 0], "atoms from AlH3(N(CH3)3) alone, in one dose after a long exposure of the clean face": [0, 0, 0.026, 0.91, 18, 180, 1600], "still_changing_in_the_last_cycle": "225 °C", "C left in broken ligands by its first dose": [0, 0.0082, 0.024, 0.058, 0.11, 0.25, 0.49], "at_225_°C_where_the_cycles_give_no_growth": {"left_on_each_nm2": {"AlH3*": 5.4, "Al*": 5.0, "H*": 0.69, "Ru(Cp)*": 0.59}, "most_limiting_step": "Ru(Cp)* → Ru* + (Cp)*, in the dose and purge of AlH3(N(CH3)3). Its barrier on the bare face is 1.77 eV. Made ten times faster both ways, it raises the growth a few cycles later from 0.00088 to 0.008, the most of 1 tried that pile up no residue. Over the last 20 of 200 more cycles the mean growth is 0.0059 with that haste, and 0.0017 without. It makes a bare adatom, which real growth may not need."}}, "optB88-vdW": {"outcomes": {"50 to 100 °C": "no growth of RuAl", "125 °C": "no growth of RuAl, with solid C favoured", "150 °C": "no growth of RuAl, with solid Al4C3 favoured", "175 °C": "the cycles deposit an excess of the co-reactant's metal, with solid Al4C3 favoured; the co-reactant by itself, from the clean face, goes on depositing its own metal", "200 to 275 °C": "the cycles deposit an excess of the co-reactant's metal; the co-reactant by itself, from the clean face, goes on depositing its own metal", "300 °C": "the cycles deposit an excess of the co-reactant's metal, with solid Al4C3 favoured; the co-reactant by itself, from the clean face, goes on depositing its own metal", "325 °C": "the cycles deposit an excess of the co-reactant's metal; the co-reactant by itself, from the clean face, goes on depositing its own metal", "350 to 650 °C": "the cycles deposit an excess of the co-reactant's metal, off the film's composition; the co-reactant by itself, from the clean face, goes on depositing its own metal"}, "°C": [100, 150, 200, 250, 300, 350, 400], "Ru in a cycle": [0, 0.0089, 0.032, 0.063, 0.11, 0.2, 0.32], "Al in a cycle": [0.0064, 0.14, 6.5, 110, 1300, 11000, 66000], "Ru from the precursor alone, with no sink for its carbon": [0, 0.017, 0.01, 0.022, 0, 0, 0], "Ru from the precursor alone, if its residues can form solids, and its carbon graphite, with no barrier": [0, 0.017, 0.01, 0.022, 0, 0, 0], "atoms from AlH3(N(CH3)3) alone, in one dose after a long exposure of the clean face": [0.008, 0.15, 5.8, 110, 1300, 11000, 66000], "still_changing_in_the_last_cycle": "150 °C", "C left in broken ligands by its first dose": [0.026, 0.071, 0.16, 0.34, 0.61, 1.0, 1.8], "at_150_°C_where_the_cycles_give_no_growth": {"left_on_each_nm2": {"H*": 11, "AlH3*": 5.4, "Al*": 4.5, "cyclo[CCHCHCHCH]*": 0.49}, "most_limiting_step": "The face is still slowly filling with C, of which the doses remove less than they bring."}}, "RPBE": {"outcomes": {"50 to 150 °C": "no growth of RuAl", "175 to 650 °C": "the cycles deposit an excess of the co-reactant's metal; the co-reactant by itself, from the clean face, goes on depositing its own metal"}, "°C": [100, 150, 200, 250, 300, 350, 400], "Ru in a cycle": [0, 0, 0, 0, 0, 0, 0], "Al in a cycle": [0, 0.11, 6.7, 120, 1400, 10000, 51000], "Ru from the precursor alone, with no sink for its carbon": [0, 0, 0, 0, 0, 0, 0], "Ru from the precursor alone, if its residues can form solids, and its carbon graphite, with no barrier": [0, 0, 0, 0, 0, 0, 0], "atoms from AlH3(N(CH3)3) alone, in one dose after a long exposure of the clean face": [0, 0.15, 6.0, 120, 1400, 10000, 51000], "still_changing_in_the_last_cycle": "150 °C", "C left in broken ligands by its first dose": [0, 0, 0, 0, 0, 0, 0], "at_150_°C_where_the_cycles_give_no_growth": {"left_on_each_nm2": {"AlH3*": 5.4, "H*": 5.1, "Al*": 3.6}}}, "rev-vdW-DF2, if every adsorbate crowds every other": {"50 to 150 °C": "no growth of RuAl", "175 °C": "no growth of RuAl; the co-reactant by itself, from the clean face, goes on depositing its own metal", "200 to 650 °C": "the cycles deposit an excess of the co-reactant's metal; the co-reactant by itself, from the clean face, goes on depositing its own metal"}}, "one_simulated_cycle": {"about": "Cycle 3 of rev-vdW-DF2's simulation at 400 °C, on each nm². Only the largest amounts are given.", "doses": [{"dose": "RuCp2", "gases_given_off_less_taken_up": {"RuCp2(g)": -0.1, "H2(g)": 0.098, "AlCp(g)": 0.045, "CpH(g)": 0.043}, "left_after_its_purge": {"Al*": 8.5, "cyclo[CCCHCHCH]*": 0.12}, "change_in_solids": {"Al(s)": -0.5, "RuAl6(s)": 0.063}}, {"dose": "AlH3(N(CH3)3)", "gases_given_off_less_taken_up": {"AlH3(N(CH3)3)(g)": -430000, "N(CH3)3(g)": 430000, "AlH3(g)": 300000, "H2(g)": 190000, "CpH(g)": 0.12, "CH4(g)": 0.099, "CH3NCH2(g)": 0.091}, "left_after_its_purge": {"Al*": 8.6}, "change_in_solids": {"Al(s)": 120000}}]}, "simulated_window_up_to_400_°C": {"rev-vdW-DF2": "none", "r²SCAN+rVV10": "none", "optB88-vdW": "none", "RPBE": "none", "agreement": "No functional has one.", "rev-vdW-DF2, if every adsorbate crowds every other": "none"}}